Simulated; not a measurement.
{"formula": "Ni2Fe3W(PO4)6", "space_group": "R3", "property": "band gap", "method": {"name": "HSE06, without phonons or spin–orbit coupling", "program": "dft", "known_error": "In our tests on 44 magnetic insulators of 3d metals, HSE06 missed the measured gap, mostly an edge of absorption, by 0.7 eV on average, and was usually too wide."}, "notes": ["The least direct gap is taken within one spin.", "HSE06's band edges were sought on its k-mesh, at points where the ground state's bands lie at or near their edges, and where its own levels pointed to a narrower gap. So a place that symmetry doesn't fix is usually taken from those bands, and is only rough.", "Spin–orbit coupling, which is left out, may change this gap.", "An atomic sphere holds only a third to three quarters of a 4d or 5d ion's spin.", "Coordinates of k are in the reciprocal axes of the conventional cell.", "The remaining notes are on the crystal's structure and ground state.", "The gap in r²SCAN+U may be too narrow, but a U on Mo or W can also open a gap in a crystal that is really a metal.", "The magnetic orders were compared without spin–orbit coupling, which is strong on W, and can change which is lowest.", "r²SCAN+U can choose the wrong magnetic order, or give one to a crystal that really has none."], "caution": "Some of these results are doubtful; see the notes after them.", "structure": {"cell": {"a": 8.59, "c": 20.411}, "sites": [["Ni", "3a", 0, 0, -0.0018], ["Ni", "3a", 0, 0, 0.4956], ["Fe", "3a", 0, 0, 0.1394], ["Fe", "3a", 0, 0, 0.3513], ["Fe", "3a", 0, 0, 0.6385], ["W", "3a", 0, 0, 0.8516], ["P", "9b", 0.0048, 0.2959, 0.2443], ["P", "9b", 0.0345, 0.668, 0.4098], ["O", "9b", 0.001, 0.1987, 0.3064], ["O", "9b", 0.0104, 0.8104, 0.8062], ["O", "9b", 0.0121, 0.1793, 0.9176], ["O", "9b", 0.0177, 0.8349, 0.4221], ["O", "9b", 0.1415, 0.4648, 0.8496], ["O", "9b", 0.1442, 0.6793, 0.3508], ["O", "9b", 0.1673, 0.6824, 0.7358], ["O", "9b", 0.1674, 0.4854, 0.236]], "relaxed_in": "r²SCAN+U (U = 2.4 eV on Ni, 2.5 eV on Fe and 3 eV on W)", "starting_structure": "a calculated one from the Materials Project"}, "values": {"band_gap_eV": 2.04, "gap_type": "indirect, but nearly direct", "valence_top_at": "zone-boundary point k = (0, 0.5, 1)", "conduction_bottom_at": "Γ", "least_direct_gap_eV": 2.06, "least_direct_gap_at": "near k = (0.44, −0.31, 0.59)", "band_gap_with_spin_orbit_eV": null, "sizes_of_the_largest_moments_within_atomic_spheres_μB": {"Fe": 4.06, "Ni": 1.77, "W": 0.43}}, "ground_state": {"method": "r²SCAN+U", "program": "dft", "energy_above_hull_meV_per_atom": 29, "band_gap_eV": 1.98, "band_gap_with_spin_orbit_eV": 1.88, "magnetic_order": "ferrimagnetic", "kind_of_order_is_decided_in_this_method": false}, "notes_on_the_results": {"notes": ["Both edges belong to the spin of the positive moments.", "HSE06 can hold up moments and open a false gap in a compound of a 4d or 5d metal that is really a metal, as many ruthenates and molybdates are.", "HSE06 with spin–orbit coupling isn't set up here for magnets. The change that the coupling makes in r²SCAN+U would leave a gap of 1.93 eV, but what it does to this partly filled shell there needn't hold in HSE06.", "The remaining notes are on the crystal's structure and ground state.", "The magnetic order is undecided, since the lowest states are too close to rank with confidence.", "The ground state's band edges weren't searched for again with spin–orbit coupling, so its gap with that may be too wide."]}, "run_times": {"this_property": ["HSE06 single point with band energies, 2 runs (36 atoms, 16 k-points, bands at 3 k-points, spin-polarised): 2.4 to 2.8 min each on 16 vCPUs (AMD EPYC).", "PBEsol+U single point, 2 runs (36 atoms, 9 k-points, spin-polarised): 15 to 17 s each on 4 vCPUs (AMD EPYC).", "PBEsol+U search for the lowest filling of the orbitals (36 atoms, 9 k-points, spin-polarised, light settings): 2.0 min on 4 vCPUs (AMD EPYC).", "Together these used 93 vCPU-minutes."]}}